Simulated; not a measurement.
{"formula": "Ta8CN7", "space_group": "Fm-3m", "property": "surface energy and work function", "of": {"face": "(1 1 1)", "terminations": ["3 N (out of 4 N), with 4 Ta at 1.30 Å beneath it as cut", "N (out of 4 N), with 4 Ta at 1.30 Å beneath it as cut"]}, "method": {"name": "r²SCAN on a slab", "program": "dft", "known_error": "In our r²SCAN tests, work functions were 0.2 eV too low on average and up to 0.7 (37 faces of 16 crystals), and five elements' mean surface energies within 21% of measurement; compounds' are untested."}, "notes": ["The surface stress is rough: in our test on one face of a metal, it went from 0.8 to 1.9 N/m with the mesh and the thickness.", "The cut shares one plane's atoms unevenly between the two sides, and a face that ends in a whole plane can have very different values.", "The cut breaks 35.6 Ta–N (2.20 to 2.27 Å) and 35.6 Ta–Ta (3.12 to 3.21 Å) bonds per nm², for the two new faces together.", "The slab's two sides differ, so its energy and stress are their means, and any pair of numbers is in the order of the terminations.", "The slab is bare and stoichiometric. A learned potential (PET-OMat) chose its cut and starting positions, from which r²SCAN relaxed it, with its middle held. A reconstruction may have been missed, and no other thickness was tried.", "The values leave out spin–orbit coupling."], "caution": "Some of these results are doubtful; see the notes after them.", "structure": {"cell": {"a": 8.817}, "sites": [["Ta", "8c", 0.25, 0.25, 0.25], ["Ta", "24e", 0.2426, 0, 0], ["C", "4a", 0, 0, 0], ["N", "4b", 0.5, 0.5, 0.5], ["N", "24d", 0, 0.25, 0.25]], "relaxed_in": "r²SCAN", "starting_structure": "an ordered model of a disordered alloy, made by putting other elements into a structure from the Materials Project or the Crystallography Open Database and relaxing it with the learned potential PET-OMat", "slab": {"atoms": 48, "thickness_A": 15.3, "surface_cell": {"a": 6.23, "b": 6.23, "gamma": 120.0}}}, "values": {"mean_surface_energy_J_per_m2": null, "work_function_eV": [5.31, 4.95], "mean_tensile_surface_stress_averaged_over_directions_N_per_m": 2.1, "outer_atoms_move_out_from_slab_middle_A": [{"N": -0.22}, {"N": -0.21}]}, "ground_state": {"method": "r²SCAN", "program": "dft", "energy_above_hull_meV_per_atom": 325, "magnetic_order": "none"}, "notes_on_the_results": {"notes": ["Relaxed in a learned potential, the crystal would itself distort in this face's cell. That may have lowered the surface energy by up to 0.30 J/m², so it isn't given as a value. The slab's free planes may have distorted too, so its other values are less sure."]}, "run_times": {"this_property": ["The learned potential PET-OMat, first guess at the structure, which DFT may not use (16 atoms): 13 s on 4 vCPUs (AMD EPYC).", "The learned potential PET-OMat, screening and relaxations of candidate slabs, 3 runs (at most 112 atoms): from 60 s (1 face) to 3.6 min (8 faces) on 16 vCPUs (AMD EPYC), summing to 6.0 min.", "r²SCAN relaxation in a fixed cell, 5 runs (cell with vacuum): from 38 s (48 atoms, 36 k-points, 8 steps) to 4.0 min (64 atoms, 24 k-points, 11 steps) on 16 vCPUs (AMD EPYC), summing to 8.7 min.", "r²SCAN single point, 7 runs: from 25 s (48 atoms, 81 k-points, cell with vacuum) to 2.9 min (64 atoms, 54 k-points, cell with vacuum) on 16 vCPUs (AMD EPYC), summing to 7.8 min.", "r²SCAN single point, 2 runs (16 atoms): 57 s (1,053 k-points) and 75 s (1,215 k-points) on 4 vCPUs (AMD EPYC).", "Together these used 6.2 vCPU-hours.", "These runs were for 5 cuts of its faces together."]}}